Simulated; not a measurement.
{"formula": "BaAl2O4", "space_group": "P6_322", "property": "Bader charges", "method": {"name": "r²SCAN, with Bader's analysis of the density", "program": "our DFT code", "known_error": "In our tests on over 100 crystals, our DFT code's and VASP's mean charges of an element differed by 0.01 e in the median, and by about 0.3 e at most, in perchlorates, where our DFT code's match a calculation with all the electrons."}, "notes": ["A Bader charge is not an oxidation state: in a salt it's usually smaller, and in an alloy it also counts how the atoms share the space.", "Our own script averages the atoms' charges, and gives any maximum of the density on a bond between two like atoms of a non-metal or metalloid to those atoms.", "The remaining notes are on the crystal's structure and ground state.", "The gap in r²SCAN is typically 20 to 30% too narrow, by our tests."], "structure": {"cell": {"a": 5.203, "c": 8.894}, "sites": [["Ba", "2b", 0, 0, 0.25], ["Al", "4f", "1/3", "2/3", 0.0541], ["O", "2c", "1/3", "2/3", 0.25], ["O", "6g", 0.6463, 0, 0]], "relaxed_in": "r²SCAN", "starting_structure": "a calculated one from the Materials Project"}, "values": {"mean_charges_e": {"Ba": 1.64, "Al": 2.56, "O": -1.69}, "mean_basin_volumes_Å3": {"Ba": 25.6, "Al": 3.5, "O": 17.7}}, "ground_state": {"method": "r²SCAN", "program": "our DFT code", "energy_above_hull_meV_per_atom": 0, "magnetic_order": "none"}, "run_times": {"this_property": ["Our DFT code, r²SCAN single point with Bader charges (14 atoms, 245 k-points): 12 s on 4 vCPUs (AMD EPYC)."]}}